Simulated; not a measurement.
{"material": "an amorphous solid of 72.2% SiO₂, 27.8% Na₂O by moles", "nominal_atomic_percent": {"Na": 18.53, "O": 57.4, "Si": 24.07}, "how_its_cells_were_made": "The learned potential PET-MAD-S 1.6 cooled 6 melts of about 98 atoms (starting temperature 3600 to 4200 K) at 79 to 93 K/ps, with its pressure corrected to DFT's, to 45% of their starting temperature, and then to 300 K in a few ps. VASP, in r²SCAN+rVV10 without spin, then relaxed each glass's atoms and volume at 0 K. Springs kept the hot anions from pairing. So fast a quench leaves more disorder than a real glass has, and the composition may really crystallise or unmix.", "cell": "Number 5 of 6. One cell's values scatter about the glass's.", "atoms_in_the_cell": {"Na": 18, "O": 57, "Si": 24}, "structure": {"method": "A learned potential's quench, last relaxed in r²SCAN+rVV10 by our DFT code.", "cubic_cell_side_angstrom": 11.12, "positions_angstrom": {"Na": [[10.38, 3.24, 7.72], [3.86, 8.29, 1.59], [0.69, 2.35, 11.12], [5.84, 4.92, 10.88], [5.56, 9.65, 9.75], [9.46, 10.1, 8.17], [9.44, 3.19, 3.75], [6.19, 6.64, 8.65], [6.42, 2.19, 1.38], [6.24, 5.08, 2.72], [9.83, 4.98, 1.14], [3.05, 3.82, 0.16], [3.69, 2.41, 3.11], [2.64, 4.56, 8.17], [6.31, 10.56, 2.58], [8.11, 1.51, 9.12], [1.43, 1.91, 5.78], [10.19, 5.64, 5.8]], "O": [[3.11, 1.23, 7.35], [1.32, 2.89, 8.57], [0.21, 9.0, 5.01], [0.1, 7.7, 7.27], [2.0, 6.63, 8.71], [3.85, 10.72, 2.24], [7.88, 10.31, 9.75], [8.02, 1.39, 4.98], [10.83, 7.73, 9.84], [2.5, 7.24, 11.09], [9.7, 1.9, 10.65], [5.34, 0.64, 8.58], [0.27, 7.43, 1.27], [3.16, 10.22, 10.94], [8.17, 0.28, 1.08], [9.05, 7.83, 4.37], [2.99, 0.92, 4.55], [9.9, 10.06, 3.14], [1.59, 0.55, 9.51], [9.8, 5.4, 3.47], [2.54, 6.46, 2.34], [5.85, 1.43, 3.43], [7.42, 5.92, 4.43], [8.44, 4.51, 6.54], [4.24, 4.28, 2.01], [4.53, 10.22, 6.6], [5.05, 0.73, 0.13], [1.31, 10.74, 3.04], [3.42, 9.41, 4.27], [2.65, 1.62, 1.03], [6.58, 3.55, 4.79], [8.49, 2.88, 1.74], [0.83, 4.15, 6.08], [5.59, 1.51, 6.13], [10.54, 1.22, 1.94], [4.38, 7.9, 9.23], [0.61, 9.83, 0.08], [3.24, 5.45, 6.21], [3.96, 5.31, 9.81], [2.36, 8.62, 6.45], [5.54, 6.88, 1.47], [8.09, 6.88, 2.04], [1.07, 4.94, 0.63], [4.53, 5.94, 4.03], [7.34, 6.72, 10.61], [6.89, 9.09, 0.84], [1.6, 9.21, 8.89], [9.37, 9.03, 0.51], [1.19, 6.58, 5.11], [10.59, 0.98, 4.59], [3.66, 2.28, 9.62], [9.63, 1.12, 7.15], [4.74, 7.74, 5.9], [9.07, 10.16, 5.63], [2.42, 4.44, 3.95], [5.86, 5.47, 6.41], [6.29, 2.72, 10.12]], "Si": [[1.01, 7.96, 5.92], [9.19, 1.64, 1.0], [10.93, 0.22, 3.13], [3.46, 5.27, 2.96], [1.55, 6.39, 1.02], [4.6, 6.15, 5.64], [3.57, 0.37, 0.81], [4.62, 0.65, 7.08], [7.19, 4.82, 5.64], [9.8, 9.21, 4.51], [8.11, 10.0, 0.17], [3.78, 9.04, 5.81], [0.88, 7.76, 8.71], [8.66, 6.48, 3.5], [9.31, 0.69, 5.67], [1.76, 10.2, 10.14], [6.93, 7.36, 0.88], [10.82, 8.49, 0.19], [3.38, 6.79, 9.73], [2.37, 1.75, 8.74], [1.86, 5.08, 5.34], [2.86, 10.82, 3.6], [5.16, 1.67, 9.87], [6.46, 1.91, 4.79]]}}, "density": {"method": "The volume that VASP's r²SCAN+rVV10 gave after the learned potential's quench.", "known_error": "It was 4% from the measured density (root mean square) in 45 oxide glasses and dense films.", "g_per_cm3": 2.42}, "thermal_conductivity": {"method": "Calculated by the harmonic theory of Allen and Feldman, in r²SCAN+rVV10 without spin, by our plane-wave PAW DFT code. That relaxed the cell's atoms again at its volume, to 0.003 eV/Å, and found its force constants by perturbation theory, at 500 eV and Γ. They were interpolated to 4×4×4 wavevectors, with the long-ranged forces of the Born charges. A mode's diffusivity sums its couplings to the others by the heat flux, and we gave that sum's delta function a Gaussian's standard deviation of 1.2 meV, which is four spacings of the lower half of the modes. The modes have Bose–Einstein statistics, and the structure is frozen at every temperature. Anharmonicity, the long free paths of sound waves, any electrons' heat and a film's interfaces are left out.", "known_error": "It usually reads low, and it failed its check on films. For about 55 bulk oxide glasses at room temperature, it gave a median 0.8 of the measured value, and 0.65 to 1.1 for eight in ten. About a quarter of those were measured as diffusivities, which we multiplied by our own heat capacities. For 19 oxide and nitride films the median was 0.8 too, but that range was 0.5 to 1.6, and it predicted the changes between one laboratory's films no better than assuming none. In–Zn and In–Ga–Zn oxides read 0.45 to 0.75, and no oxide of Hf or Zr could be checked. Other temperatures are nearly unchecked, and the cold values can be much lower still, as Si₃N₄'s was at 100 K.", "at_300_k_w_per_m_k": 0.75, "along_x_y_and_z_at_300_k_w_per_m_k": [0.683, 0.828, 0.739], "by_temperature_w_per_m_k": {"100 K": 0.425, "150 K": 0.559, "200 K": 0.646, "250 K": 0.706, "300 K": 0.75, "400 K": 0.809, "500 K": 0.846, "600 K": 0.869}}, "dielectric_response": {"method": "Perturbation theory in r²SCAN+rVV10 by our DFT code, on a shifted 2×2×2 mesh, with the ions' part from the harmonic modes at Γ. One soft mode can dominate that part in a cell.", "known_error": "These weren't themselves checked against measurements. In 356 oxide cells both constants were a median 2% above those of a method in VASP, whose static constant erred by about 25% against measured oxides. That one was 1.6 to 1.8 times too high for five of nine films with much La or Zr, and only 0.4 to 0.6 of the four highest measured constants, those of Nb₂O₅, SrTa₂O₆, LaLuO₃ and a bismuth borate.", "electronic_dielectric_constant": 2.25, "static_dielectric_constant": 6.3, "mean_born_charges_e": {"Na": 1.06, "O": -1.59, "Si": 2.99}}, "run_times": ["r²SCAN+rVV10 relaxation, perturbation theory with a field and Allen–Feldman sums in our DFT code (99 atoms): 446 s on 16 vCPUs (AMD EPYC)."]}